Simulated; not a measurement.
{"formula": "Cs2UO4", "space_group": "I4/mmm", "property": "dielectric response", "method": {"name": "r²SCAN perturbation theory, at 0 K", "program": "dft", "known_error": "In our tests against measurements, in r²SCAN, electronic permittivities under 5, in transition metals' compounds, were typically 10% off (4 crystals), and static ones under 20 were 4% off (85, mostly measured at room temperature), but no tested crystal had Pa or a heavier actinide."}, "notes": ["The indices and the reflectance, at normal incidence, hold well below the gap and above the vibrations, and the polarisability is by Clausius and Mossotti's relation. A single permittivity is a mean over directions, and the single index and the reflectance follow from the mean electronic permittivity. The principal indices are listed lowest first, and the birefringence is their spread.", "Tensors have x along a and y in the plane of a and b, and a Born tensor is that of the atom at its site's listed position, with a row for each direction of the field. An element's sites are numbered in the structure's order.", "The listed frequencies are harmonic, at Γ and transverse, with each degenerate set given once. Stability away from Γ wasn't calculated.", "The values leave out spin–orbit coupling.", "The remaining notes are on the crystal's structure and ground state.", "Where empty 5f levels set the gap, that in r²SCAN can be far narrower than a hybrid functional's, and we haven't tested it against measurement.", "With spin–orbit coupling a gap in r²SCAN is usually too narrow, so it needn't be nearer the real one than the gap without."], "values": {"static_permittivity": 12.0, "electronic_permittivity": 3.8, "ionic_permittivity": 8.15, "refractive_index": 1.95, "principal_refractive_indices": [1.811, 2.016, 2.016], "birefringence": 0.205, "reflectance_below_the_gap": 0.104, "electronic_polarisability_Å3_per_formula_unit": 16.7, "static_permittivity_tensor": [[14.4, 0, 0], [0, 14.4, 0], [0, 0, 7.03]], "electronic_permittivity_tensor": [[4.06, 0, 0], [0, 4.06, 0], [0, 0, 3.28]], "born_charges_e": [{"site": "Cs", "mean": 1.37, "tensor": [[1.34, 0, 0], [0, 1.34, 0], [0, 0, 1.43]]}, {"site": "U", "mean": 6.25, "tensor": [[6.95, 0, 0], [0, 6.95, 0], [0, 0, 4.84]]}, {"site": "O1", "mean": -2.69, "tensor": [[-1.25, 0, 0], [0, -5.91, 0], [0, 0, -0.9]]}, {"site": "O2", "mean": -1.8, "tensor": [[-1.23, 0, 0], [0, -1.23, 0], [0, 0, -2.95]]}], "infrared_active_frequencies_cm-1": [85, 88, 214, 254, 300, 385, 666], "permittivity_that_each_adds": [1.01, 0.9, 0.34, 2.81, 0.04, 2.74, 0.31], "other_optical_frequencies_cm-1": [67, 85, 230, 253, 667], "highest_polar_longitudinal_frequency_cm-1": 757}, "structure": {"cell": {"a": 4.404, "c": 14.974}, "sites": [["Cs", "4e", 0, 0, 0.3445], ["U", "2a", 0, 0, 0], ["O", "4c", 0, 0.5, 0], ["O", "4e", 0, 0, 0.1284]], "relaxed_in": "r²SCAN", "starting_structure": "a calculated one from the Materials Project"}, "ground_state": {"method": "r²SCAN", "program": "dft", "energy_above_hull_meV_per_atom": 0, "magnetic_order": "none"}, "notes_on_the_results": {"notes": ["Of the 8.15 that the ions add to the mean permittivity, 2.81 comes from the vibration at 254 cm⁻¹ (kinetic energy 85% O and 15% U), 2.74 from that at 385 cm⁻¹ (98% O) and 1.01 from that at 85 cm⁻¹ (53% Cs and 39% U). The polar vibrations' mean frequency, weighted by what each adds and taken over inverse squares, is 158 cm⁻¹.", "The lowest optical vibration's kinetic energy is 100% Cs, and the highest one's 100% O.", "The structure's symmetry forbids piezoelectricity."]}, "run_times": {"this_property": ["r²SCAN DFPT Γ-point phonons, permittivity and Born charges with their ground state (7 atoms, 100 k-points, 240-point k-mesh for the field's response in a reduced basis, 480-point k-mesh for the sum of the electric susceptibility): 1.9 min on 16 vCPUs (AMD EPYC)."]}}